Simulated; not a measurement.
{"formula": "CuCrSe2", "space_group": "R3m", "property": "orbital make-up of the electronic states", "method": {"name": "r²SCAN, with Löwdin's projections of the states", "program": "our DFT code", "known_error": "In our tests on 61 crystals, our DFT code and VASP agreed within 0.05 eV on a centre and 1 point on a share nine times in ten, but another choice of orbitals often changes a share by 10 to 60% of itself, and typically moves a centre by 0.1 eV, or by 0.3 for an early metal's d and 0.7 for a metal's p."}, "notes": ["Our DFT code projects the states on free atoms' orbitals, made orthogonal by Löwdin's method, and our own script averages over energy, so counts and shares are approximate.", "A shell's centre is the mean energy of the middle 80% of its filled states, over all its element's atoms, and its marks are the means around their 10% and 90% points. Its count includes its share of the bonds, so a formally empty shell has one too.", "Energies are from the valence-band top, and states are counted down to −12 eV, or −17 for Cr 3d and Se 4p. A shell may have gaps between its marks, so its centre is a mean and needn't be a level. Weight in a distant band can pull a mark far out, and the centre too.", "The shares of the highest filled and the lowest empty state are means over any states that are degenerate with them. Those within 0.3 eV can differ, since a flatter band nearby can outweigh that state.", "The rest of the states lies in shells that aren't named, such as most elements' outer s, or in no orbital, as between the atoms. Most metals' empty p shells aren't projected on, so their neighbours' counts and shares take in part of that weight.", "These states are calculated without spin–orbit coupling, which would split Se 4p.", "The remaining notes are on the crystal's structure and ground state.", "r²SCAN can choose the wrong magnetic order, or give one to a crystal that really has none."], "caution": "The crystal's structure or ground state is in some doubt; see the notes after the results.", "values": {"filled_shells": {"Cu 3d": {"electrons_per_atom": 9.8, "centre_eV": -2.33, "lower_mark_eV": -4.0, "upper_mark_eV": -1.2}, "Cr 3d": {"electrons_per_atom": 4.8, "centre_eV": -2.72, "lower_mark_eV": -5.3, "upper_mark_eV": -1.4}, "Se 4p": {"electrons_per_atom": 4.7, "centre_eV": -3.87, "lower_mark_eV": -5.9, "upper_mark_eV": -1.2}}, "shares_within_0.3_eV_of_the_valence_band_top_percent": {"Se 4p": 60, "Cu 3d": 31, "Cr 3d": 6, "the rest": 3}, "shares_within_0.3_eV_of_the_conduction_band_bottom_percent": {"Cr 3d": 55, "Se 4p": 29, "Cu 3d": 3, "the rest": 13}, "shares_of_the_highest_filled_state_percent": {"Se 4p": 70, "Cu 3d": 29, "the rest": 1}, "shares_of_the_lowest_empty_state_percent": {"Cr 3d": 58, "Se 4p": 24, "Cu 3d": 2, "the rest": 16}}, "structure": {"cell": {"a": 3.725, "c": 19.067}, "sites": [["Cu", "3a", 0, 0, 0], ["Cr", "3a", 0, 0, 0.1434], ["Se", "3a", 0, 0, 0.397], ["Se", "3a", 0, 0, 0.8783]], "relaxed_in": "r²SCAN", "starting_structure": "a measured one from the Crystallography Open Database"}, "ground_state": {"method": "r²SCAN", "program": "our DFT code", "energy_above_hull_meV_per_atom": 37, "magnetic_order": "antiferromagnetic"}, "notes_on_the_results": {"notes": ["The remaining notes are on the crystal's structure and ground state.", "Learned potentials relaxed some other structures of this formula and put them higher, and DFT didn't calculate them, so one may still be lower.", "Without a U, the gap in r²SCAN of a compound with moments on an open d shell can be several times too narrow."]}, "run_times": {"this_property": ["Our DFT code, r²SCAN single point with density of states (8 atoms, 9×9×9 k-mesh, 17×17×17 k-mesh for the density of states, spin-polarised): 49 s on 16 vCPUs (AMD EPYC)."]}}